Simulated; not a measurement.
{"formula": "C2H2CdIN3S", "space_group": "Pbcn", "property": "electric field gradients and quadrupole couplings", "method": {"name": "r²SCAN+rVV10", "program": "dft", "known_error": "In our tests on 74 crystals, 83 quadrupole couplings of various elements lay typically 10% from the measured ones, and within 25% four times in five, though small ones can be far off."}, "notes": ["The gradients are for atoms at rest. Vzz is the tensor's principal value of largest size. A coupling is the size of eQVzz/h, for the isotope's tabulated quadrupole moment Q (Stone, IAEA, INDC(NDS)-0833, 2021). A site's number counts its element's sites in the structure's order.", "Spin–orbit coupling is left out, which can move the gradients at and beside I. In our tests it moved some heavy elements' by next to nothing, and Bi's in Bi₂Se₃ by over half.", "Our tests had no ²H, and no ¹⁴N in a molecule. Where water or a CH₃, NH₃ or NH₄ group turns, a measured coupling is an average, and can be far smaller.", "The remaining notes are on the crystal's structure and ground state.", "The gap in r²SCAN+rVV10 is typically 20 to 30% too narrow, by our tests."], "caution": "Some of these results are doubtful; see the notes after them.", "values": {"sites": {"Cd": {"Vzz_1e21_V_per_m2": -8.32, "asymmetry": 0.57}, "C1": {"Vzz_1e21_V_per_m2": -1.65, "asymmetry": 0.32}, "C2": {"Vzz_1e21_V_per_m2": -2.45, "asymmetry": 0.28}, "N1": {"Vzz_1e21_V_per_m2": -4.54, "asymmetry": 0.41, "isotope": "14N", "quadrupole_coupling_size_MHz": 2.25, "highest_NQR_line_MHz": 1.92}, "N2": {"Vzz_1e21_V_per_m2": 7.35, "asymmetry": 0.72, "isotope": "14N", "quadrupole_coupling_size_MHz": 3.63, "highest_NQR_line_MHz": 3.38}, "N3": {"Vzz_1e21_V_per_m2": 6.42, "asymmetry": 0.92, "isotope": "14N", "quadrupole_coupling_size_MHz": 3.17, "highest_NQR_line_MHz": 3.11}, "H1": {"Vzz_1e21_V_per_m2": 3.04, "asymmetry": 0.15, "isotope": "2H", "quadrupole_coupling_size_MHz": 0.21, "highest_NQR_line_MHz": 0.165}, "H2": {"Vzz_1e21_V_per_m2": 2.84, "asymmetry": 0.09, "isotope": "2H", "quadrupole_coupling_size_MHz": 0.196, "highest_NQR_line_MHz": 0.151}, "S": {"Vzz_1e21_V_per_m2": 21.4, "asymmetry": 0.59, "isotope": "33S", "quadrupole_coupling_size_MHz": 35.8, "highest_NQR_line_MHz": 18.9}, "I": {"Vzz_1e21_V_per_m2": -21.6, "asymmetry": 0.59, "Vzz_axis": "at 89° to its shortest bond (to Cd)", "isotope": "127I", "quadrupole_coupling_size_MHz": 359, "highest_NQR_line_MHz": 102}}}, "structure": {"cell": {"a": 10.973, "b": 8.273, "c": 14.351}, "sites": [["Cd", "8d", 0.1806, 0.1917, 0.172], ["C", "8d", 0.0887, 0.004, 0.8508], ["C", "8d", 0.1219, 0.2626, 0.8382], ["N", "8d", 0.0627, 0.1508, 0.8894], ["N", "8d", 0.161, 0.0282, 0.778], ["N", "8d", 0.1814, 0.1912, 0.7705], ["H", "8d", 0.0144, 0.1693, 0.9496], ["H", "8d", 0.1206, 0.3908, 0.852], ["S", "8d", 0.0399, 0.1829, 0.3868], ["I", "8d", 0.1755, 0.4949, 0.0556]], "relaxed_in": "r²SCAN+rVV10", "starting_structure": "a measured one from the Crystallography Open Database"}, "ground_state": {"method": "r²SCAN+rVV10", "program": "dft", "energy_above_hull_meV_per_atom": 180, "magnetic_order": "none"}, "notes_on_the_results": {"notes": ["By Löwdin's projections, I's p orbital along the axis of Vzz holds 1.96 electrons, and the two across it 1.84 each on average. These counts move charge from anions to cations, so they compare only between sites with like neighbours, and to about 0.03 electron. In our tests an imbalance of under 0.2 electron followed the gradient poorly.", "Where the asymmetry is near 1, Vzz's sign and axis say little."]}, "run_times": {"this_property": ["r²SCAN+rVV10 single point with electric field gradients (80 atoms, 36 k-points): 67 s on 16 vCPUs (Intel Xeon).", "r²SCAN+rVV10 single point (80 atoms, 36 k-points): 68 s on 16 vCPUs (AMD EPYC).", "Together these used 36 vCPU-minutes."]}}